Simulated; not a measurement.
{"formula": "C10H12F6FeN4O6S2", "space_group": "P-1", "property": "Bader charges", "method": {"name": "r²SCAN+rVV10, with Bader's analysis of the density", "program": "our DFT code", "known_error": "In our tests on over 100 crystals, our DFT code's and VASP's mean charges of an element differed by 0.01 e in the median, and by about 0.3 e at most, in perchlorates, where our DFT code's match a calculation with all the electrons."}, "notes": ["Sites are numbered by element in the order of the structure's list, and are given only where an element's atoms differ by 0.05 e or more.", "A Bader charge is not an oxidation state: in a salt it's usually smaller, and in an alloy it also counts how the atoms share the space.", "Our own script averages the atoms' charges, and gives any maximum of the density on a bond between two like atoms of a non-metal or metalloid to those atoms.", "The remaining notes are on the crystal's structure and ground state.", "Without a U, the gap in r²SCAN+rVV10 of a compound with moments on an open d shell can be several times too narrow.", "r²SCAN+rVV10 can choose the wrong magnetic order, or give one to a crystal that really has none."], "caution": "The crystal's structure or ground state is in some doubt; see the notes after the results.", "structure": {"cell": {"a": 6.412, "b": 8.257, "c": 8.843, "alpha": 87.36, "beta": 86.99, "gamma": 80.93}, "sites": [["Fe", "1a", 0, 0, 0], ["C", "2i", 0.1085, 0.7345, 0.4396], ["C", "2i", 0.1809, 0.3338, 0.9257], ["C", "2i", 0.2191, 0.4853, 0.8515], ["C", "2i", 0.4117, 0.8439, 0.7937], ["C", "2i", 0.4114, 0.2151, 0.3066], ["O", "2i", 0.1446, 0.9274, 0.2031], ["O", "2i", 0.2769, 0.6333, 0.1809], ["O", "2i", 0.467, 0.8065, 0.3256], ["N", "2i", 0.1436, 0.2144, 0.9863], ["N", "2i", 0.2677, 0.8874, 0.8731], ["H", "2i", 0.0715, 0.5485, 0.8064], ["H", "2i", 0.2728, 0.5626, 0.9336], ["H", "2i", 0.2798, 0.1509, 0.2862], ["H", "2i", 0.3378, 0.4592, 0.7596], ["H", "2i", 0.3646, 0.3471, 0.2857], ["H", "2i", 0.4557, 0.1913, 0.4241], ["S", "2i", 0.2701, 0.778, 0.2683], ["F", "2i", 0.0908, 0.2699, 0.5938], ["F", "2i", 0.1085, 0.8468, 0.5434], ["F", "2i", 0.1893, 0.5877, 0.5012]], "relaxed_in": "r²SCAN+rVV10", "starting_structure": "a measured one from the Crystallography Open Database"}, "values": {"mean_charges_e": {"Fe": 1.6, "C": 0.78, "O": -1.39, "N": -1.39, "H": 0.13, "S": 3.5, "F": -0.67}, "charges_of_unlike_sites_e": {"C1": 1.82, "C2": 0.99, "C3": 0.07, "C4": 1.0, "C5": 0.05}, "mean_basin_volumes_Å3": {"Fe": 9.1, "C": 8.7, "O": 17.3, "N": 19.3, "H": 5.9, "S": 4.9, "F": 15.1}}, "ground_state": {"method": "r²SCAN+rVV10", "program": "our DFT code", "energy_above_hull_meV_per_atom": 330, "magnetic_order": "ferromagnetic", "kind_of_order_is_decided_in_this_method": false}, "notes_on_the_results": {"notes": ["The basins leave out 3% of the cell, where the density is under 0.001 electrons per bohr³.", "The remaining notes are on the crystal's structure and ground state.", "Its volume ends 8% smaller than in the measured structure from which it began. The calculation leaves out thermal and zero-point expansion.", "The magnetic order is undecided, since the lowest states are too close to rank with confidence."]}, "run_times": {"this_property": ["Our DFT code, r²SCAN+rVV10 single point with Bader charges (41 atoms, 96 k-points, spin-polarised): 91 s on 16 vCPUs (AMD EPYC)."]}}